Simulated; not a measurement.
{"formula": "TiTaMnFe", "space_group": "P4mm", "property": "magnetocrystalline anisotropy and orbital moments", "method": {"name": "r²SCAN with spin–orbit coupling, in the projected form, by second variation, summed by tetrahedra", "program": "dft", "known_error": "On 20 ferromagnetic metals in our tests, given their measured structures and orders, it had the measured easy direction for 16 and the anisotropy constant within a factor of two for 10, but another order can reverse its sign. r²SCAN has no unique form for spins that can tilt. On 60 random magnets with small cells, in the DFT code but with smearing, older PAW data and coarser k-meshes, the spin–orbit part in its multicollinear form, which we trust less, differed from the projected form's by a median of 21%, and had the other sign for 6. In the projected form, second variation came within 10% of self-consistent runs for 56 of the 58 of those that had both."}, "notes": ["With so heavy an element, second variation can be a third off a self-consistent result.", "The anisotropy is for 0 K, and includes the dipolar energy. We haven't tested the orbital moments against measurements.", "The remaining notes are on the crystal's structure and ground state.", "r²SCAN puts the magnetic metals Cr, Fe and Co too low in energy beside many of their compounds, so one that has been made can seem unstable, most of all where that element is among its competing phases."], "caution": "The crystal's structure or ground state is in some doubt; see the notes after the results.", "structure": {"cell": {"a": 3.008, "c": 5.976}, "sites": [["Ti", "1a", 0, 0, 0], ["Ta", "1a", 0, 0, 0.4958], ["Mn", "1b", 0.5, 0.5, 0.2468], ["Fe", "1b", 0.5, 0.5, 0.7499]], "relaxed_in": "r²SCAN", "starting_structure": "a calculated one from the Alexandria database"}, "values": {"anisotropy_constant_MJ_per_m3": -0.31, "anisotropy_energy_meV_per_magnetic_atom": -0.11, "easy_plane_at_right_angles_to": "c", "direction_is_clear_of_the_k_point_error": true, "orbital_moments_μB": {"spins along c": {"Ti": -0.002, "Ta": -0.01, "Mn": -0.001, "Fe": 0.014}, "spins along [110]": {"Ti": -0.008, "Ta": -0.008, "Mn": -0.002, "Fe": 0.013}}}, "ground_state": {"method": "r²SCAN", "program": "dft", "energy_above_hull_meV_per_atom": 35, "magnetic_order": "ferrimagnetic", "kind_of_order_is_decided_in_this_method": false}, "notes_on_the_results": {"notes": ["Spin–orbit coupling is added to the collinear state by second variation. In r²SCAN the spin moments within atomic spheres are Ti −0.23, Ta −0.13, Mn −0.07, Fe 0.89 μB.", "The spins lie in the plane at right angles to c. Along c they cost 0.105 meV per magnetic atom more, so K = −0.312 MJ/m³, to within about 0.152 from the k-points and how they are summed.", "In meV per magnetic atom, the energy along [110] less that along c is made of −0.051 from spin–orbit coupling in second variation with smearing, −0.050 from removing the smearing and −0.004 from the dipolar fields between the atoms (without a sample's shape). Half the change in each element's spin–orbit energy is Ti −0.028, Ta −0.070, Mn +0.019, Fe +0.032. That splits what two elements cause together equally between them, and would add up to the first part if second order were exact. The shares leave out what removing the smearing adds, so they are at best a rough guide to which element causes the anisotropy.", "Orbital moments are means over a site's atoms, projected on orthogonalised (Löwdin) atomic orbitals, in second variation, and positive where parallel to the atom's spin.", "The dipolar part is summed over the spin density of the run without spin–orbit coupling. It leaves out each atom's field on itself, taking an atom to be all the points that lie nearest to it.", "In its projected form, r²SCAN sees the spin density only along the direction that is being tested, so a tilt of the spins away from that direction has no exchange field.", "The finest k-mesh has 23,328 points. The directions' energies are summed on it by tetrahedra, which have no smearing but converge more slowly with the k-mesh. The density, the spin and orbital moments and the elements' shares have a Gaussian smearing of 0.1 eV. The PAW data and the cutoff, of 561 eV, are the defaults of the DFT code.", "The remaining notes are on the crystal's structure and ground state.", "The magnetic order is undecided, since the lowest states are too close to rank with confidence. DFT often gives a metal weak moments that the real one lacks, so this one's may not be real."]}, "run_times": {"this_property": ["r²SCAN single point (4 atoms, 864 k-points, spin-polarised): 32 s on 4 vCPUs (Intel Xeon).", "NumPy and SciPy, dipolar sum over the spin density: 2 s on 4 vCPUs (Intel Xeon).", "r²SCAN single point with force-theorem magnetic anisotropy, continued from the converged state, 2 runs (4 atoms, 864 k-points, spin-polarised): 3.0 min (6,912-point k-mesh for the non-self-consistent bands) and 6.1 min (23,328-point k-mesh for the non-self-consistent bands) on 4 vCPUs (Intel Xeon).", "Together these used 39 vCPU-minutes."]}}